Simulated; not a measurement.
{"material": "amorphous Nb₀.₆Be₀.₄O₁.₆₃N₀.₁₈ on GaN", "family": "amorphous insulators on GaN and silicon carbide", "design": {"channel": "GaN", "host": "Nb", "guest": "Be", "share": 0.4, "nitrogen": 0.1}, "what": "one periodic stack of amorphous Nb₀.₆Be₀.₄O₁.₆₃N₀.₁₈ and GaN(0001), with two interfaces", "formula": "Be16Ga120Nb24H18N128O73", "method": "Quenched from the melt with the learned potential PET-MAD, and partly relaxed in r²SCAN with the channel's inner planes held. The barriers use this stack's line-up, HSE06 edges for the channel, and dielectric-dependent PBE0 edges for the vibrating glass. The channel is two mirrored halves, whose backs are capped with hydrogen and face each other across a gap.", "check_against_measurements": {"summary": "Barriers for holes were compared with 18 photoemission values from three groups, mostly of simple oxides on GaN. A change of insulator within one group's values was 0.63 eV off, against 1.03 eV for predicting no change, but among the metal oxides alone it was hardly better than predicting no change. Barriers for electrons failed the same check (1.6 eV off, no better than no change), and oxynitrides, the interface's own dipole and the other properties are unchecked.", "properties": {"barrier for holes": {"bar": "missed, with an error in a change of 0.63 eV, where 0.5 was allowed and predicting no change gives 1.03", "least_change_taken_as_resolved": "0.65 eV"}}, "failed": {"barrier for electrons": "an error in a change of 1.63 eV, against a bar of 0.50 and 1.60 for predicting no change"}}, "known_limit": "Against 12 measured cases on GaN and SiC, ten of this method's conduction edges were within about 0.8 eV, as often high as low. MgO's was about 3 eV too low, and that of an oxide of Al and Ti 1.5 eV too high. So a change in the barrier for electrons between insulators was no better than predicting none.", "caveats": ["By our own rule, a cell is partly crystallised if its cations' strongest Bragg peak is over half a perfect crystal's. Glassy ones have 0.15 to 0.4 of it, and some lie between.", "The hybrid's gaps of these glasses can miss those of real films by about 2 eV either way. Silica's is 9.9 eV against a measured 8.9 (Afanas'ev and Stesmans, 2000), and MgO's barriers on GaN are 2.3 eV for holes and 0.1 for electrons, against a measured 1.2 and 2.8 (Supardan and colleagues, 2019)."], "quench_ps": 13.8, "partly_crystallised": false, "strongest_bragg_peak_of_the_cations": 0.167, "barriers_ev": {"electrons": 0.428, "holes": 1.156}, "r2scan_gap_at_one_k_point_ev": 2.311, "largest_force_left_ev_angstrom": 0.073, "structure_from_learned_potential": {"lattice_angstrom": [[9.567, 5.524, 0.0], [-9.567, 5.524, 0.0], [0.0, 0.0, 48.647]], "sites_fractional": [["Ga", 0.006, 0.5073, 0.5771], ["Ga", 0.1719, 0.8368, 0.5751], ["Ga", 0.9981, 0.9981, 0.5741], ["Ga", 0.1659, 0.3305, 0.5764], ["Ga", 0.3328, 0.6644, 0.5768], ["Ga", 0.336, 0.1665, 0.5732], ["Ga", 0.5018, 0.4994, 0.5774], ["Ga", 0.668, 0.8331, 0.5774], ["Ga", 0.5005, 0.998, 0.578], ["Ga", 0.6692, 0.3368, 0.5775], ["Ga", 0.8357, 0.6671, 0.5764], ["Ga", 0.8335, 0.1673, 0.5808], ["N", 0.1707, 0.6681, 0.5624], ["N", 0.3397, 0.0022, 0.5623], ["N", 0.1664, 0.1652, 0.5631], ["N", 0.3335, 0.4979, 0.5636], ["N", 0.5001, 0.8301, 0.5641], ["N", 0.5038, 0.3359, 0.5627], ["N", 0.6674, 0.6664, 0.5639], ["N", 0.8327, 0.0032, 0.5635], ["N", 0.6688, 0.169, 0.5652], ["N", 0.8357, 0.5007, 0.5639], ["N", 0.0025, 0.8328, 0.5628], ["N", 0.9987, 0.3339, 0.5656], ["Ga", 0.1673, 0.6663, 0.523], ["Ga", 0.3349, 0.9998, 0.5227], ["Ga", 0.1665, 0.1668, 0.5228], ["Ga", 0.3337, 0.5001, 0.5236], ["Ga", 0.4999, 0.8328, 0.5239], ["Ga", 0.5017, 0.3347, 0.5231], ["Ga", 0.6665, 0.6668, 0.5237], ["Ga", 0.8322, 0.0009, 0.5236], ["Ga", 0.6673, 0.167, 0.5246], ["Ga", 0.8335, 0.4999, 0.5236], ["Ga", 0.0002, 0.8327, 0.5229], ["Ga", 0.9987, 0.3327, 0.5244], ["N", 0.0, 0.5, 0.5102], ["N", 0.1667, 0.8333, 0.5102], ["N", 0.0, 0.0, 0.5102], ["N", 0.1667, 0.3333, 0.5102], ["N", 0.3333, 0.6667, 0.5102], ["N", 0.3333, 0.1667, 0.5102], ["N", 0.5, 0.5, 0.5102], ["N", 0.6667, 0.8333, 0.5102], ["N", 0.5, 0.0, 0.5102], ["N", 0.6667, 0.3333, 0.5102], ["N", 0.8333, 0.6667, 0.5102], ["N", 0.8333, 0.1667, 0.5102], ["Ga", 0.0, 0.5, 0.47], ["Ga", 0.1667, 0.8333, 0.47], ["Ga", 0.0, 0.0, 0.47], ["Ga", 0.1667, 0.3333, 0.47], ["Ga", 0.3333, 0.6667, 0.47], ["Ga", 0.3333, 0.1667, 0.47], ["Ga", 0.5, 0.5, 0.47], ["Ga", 0.6667, 0.8333, 0.47], ["Ga", 0.5, 0.0, 0.47], ["Ga", 0.6667, 0.3333, 0.47], ["Ga", 0.8333, 0.6667, 0.47], ["Ga", 0.8333, 0.1667, 0.47], ["N", 0.1667, 0.6667, 0.4568], ["N", 0.3333, 1.0, 0.4568], ["N", 0.1667, 0.1667, 0.4568], ["N", 0.3333, 0.5, 0.4568], ["N", 0.5, 0.8333, 0.4568], ["N", 0.5, 0.3333, 0.4568], ["N", 0.6667, 0.6667, 0.4568], ["N", 0.8333, 1.0, 0.4568], ["N", 0.6667, 0.1667, 0.4568], ["N", 0.8333, 0.5, 0.4568], ["N", 0.0, 0.8333, 0.4568], ["N", 1.0, 0.3333, 0.4568], ["Ga", 0.1667, 0.6667, 0.4166], ["Ga", 0.3333, 1.0, 0.4166], ["Ga", 0.1667, 0.1667, 0.4166], ["Ga", 0.3333, 0.5, 0.4166], ["Ga", 0.5, 0.8333, 0.4166], ["Ga", 0.5, 0.3333, 0.4166], ["Ga", 0.6667, 0.6667, 0.4166], ["Ga", 0.8333, 1.0, 0.4166], ["Ga", 0.6667, 0.1667, 0.4166], ["Ga", 0.8333, 0.5, 0.4166], ["Ga", 0.0, 0.8333, 0.4166], ["Ga", 1.0, 0.3333, 0.4166], ["N", 0.0, 0.5, 0.4034], ["N", 0.1667, 0.8333, 0.4034], ["N", 0.0, 0.0, 0.4034], ["N", 0.1667, 0.3333, 0.4034], ["N", 0.3333, 0.6667, 0.4034], ["N", 0.3333, 0.1667, 0.4034], ["N", 0.5, 0.5, 0.4034], ["N", 0.6667, 0.8333, 0.4034], ["N", 0.5, 0.0, 0.4034], ["N", 0.6667, 0.3333, 0.4034], ["N", 0.8333, 0.6667, 0.4034], ["N", 0.8333, 0.1667, 0.4034], ["Ga", 0.0, 0.5, 0.3632], ["Ga", 0.1667, 0.8333, 0.3632], ["Ga", 0.0, 0.0, 0.3632], ["Ga", 0.1667, 0.3333, 0.3632], ["Ga", 0.3333, 0.6667, 0.3632], ["Ga", 0.3333, 0.1667, 0.3632], ["Ga", 0.5, 0.5, 0.3632], ["Ga", 0.6667, 0.8333, 0.3632], ["Ga", 0.5, 0.0, 0.3632], ["Ga", 0.6667, 0.3333, 0.3632], ["Ga", 0.8333, 0.6667, 0.3632], ["Ga", 0.8333, 0.1667, 0.3632], ["N", 0.1667, 0.6667, 0.35], ["N", 0.3333, 1.0, 0.35], ["N", 0.1667, 0.1667, 0.35], ["N", 0.3333, 0.5, 0.35], ["N", 0.5, 0.8333, 0.35], ["N", 0.5, 0.3333, 0.35], ["N", 0.6667, 0.6667, 0.35], ["N", 0.8333, 1.0, 0.35], ["N", 0.6667, 0.1667, 0.35], ["N", 0.8333, 0.5, 0.35], ["N", 0.0, 0.8333, 0.35], ["N", 1.0, 0.3333, 0.35], ["H", 0.3333, 1.0, 0.3291], ["H", 0.1667, 0.1667, 0.3291], ["H", 0.3333, 0.5, 0.3291], ["H", 0.5, 0.8333, 0.3291], ["H", 0.6667, 0.6667, 0.3291], ["H", 0.6667, 0.1667, 0.3291], ["H", 0.8333, 0.5, 0.3291], ["H", 0.0, 0.8333, 0.3291], ["H", 1.0, 0.3333, 0.3291], ["Ga", 0.9973, 0.5029, 0.0], ["Ga", 0.1636, 0.8336, 0.9992], ["Ga", 0.9956, 0.0038, 0.9982], ["Ga", 0.1654, 0.3351, 0.0009], ["Ga", 0.3336, 0.6694, 0.9998], ["Ga", 0.3286, 0.1627, 0.9991], ["Ga", 0.4983, 0.4994, 0.002], ["Ga", 0.6633, 0.8344, 0.0035], ["Ga", 0.4988, 0.002, 0.9994], ["Ga", 0.6618, 0.3319, 0.0011], ["Ga", 0.8305, 0.6711, 0.9999], ["Ga", 0.8319, 0.1712, 0.0006], ["N", 0.1656, 0.6674, 0.0124], ["N", 0.3294, 0.9969, 0.013], ["N", 0.1645, 0.1664, 0.0127], ["N", 0.3313, 0.5015, 0.0135], ["N", 0.4965, 0.8358, 0.0138], ["N", 0.4947, 0.3303, 0.0132], ["N", 0.6652, 0.6664, 0.0145], ["N", 0.8305, 0.0039, 0.0138], ["N", 0.6648, 0.1674, 0.0138], ["N", 0.8294, 0.5027, 0.0129], ["N", 0.9986, 0.838, 0.0125], ["N", 0.9998, 0.3385, 0.0136], ["Ga", 0.1667, 0.6669, 0.0529], ["Ga", 0.3328, 0.9994, 0.053], ["Ga", 0.1665, 0.1661, 0.0529], ["Ga", 0.3328, 0.5003, 0.0535], ["Ga", 0.499, 0.834, 0.0536], ["Ga", 0.499, 0.3322, 0.0534], ["Ga", 0.6671, 0.6663, 0.0541], ["Ga", 0.8341, 0.0012, 0.0536], ["Ga", 0.6665, 0.1662, 0.0535], ["Ga", 0.8329, 0.5006, 0.0532], ["Ga", 0.0002, 0.8345, 0.0528], ["Ga", 0.0, 0.3342, 0.0535], ["N", 0.0, 0.5, 0.0665], ["N", 0.1667, 0.8333, 0.0665], ["N", 0.0, 0.0, 0.0665], ["N", 0.1667, 0.3333, 0.0665], ["N", 0.3333, 0.6667, 0.0665], ["N", 0.3333, 0.1667, 0.0665], ["N", 0.5, 0.5, 0.0665], ["N", 0.6667, 0.8333, 0.0665], ["N", 0.5, 0.0, 0.0665], ["N", 0.6667, 0.3333, 0.0665], ["N", 0.8333, 0.6667, 0.0665], ["N", 0.8333, 0.1667, 0.0665], ["Ga", 0.0, 0.5, 0.1068], ["Ga", 0.1667, 0.8333, 0.1068], ["Ga", 0.0, 0.0, 0.1068], ["Ga", 0.1667, 0.3333, 0.1068], ["Ga", 0.3333, 0.6667, 0.1068], ["Ga", 0.3333, 0.1667, 0.1068], ["Ga", 0.5, 0.5, 0.1068], ["Ga", 0.6667, 0.8333, 0.1068], ["Ga", 0.5, 0.0, 0.1068], ["Ga", 0.6667, 0.3333, 0.1068], ["Ga", 0.8333, 0.6667, 0.1068], ["Ga", 0.8333, 0.1667, 0.1068], ["N", 0.1667, 0.6667, 0.1199], ["N", 0.3333, 1.0, 0.1199], ["N", 0.1667, 0.1667, 0.1199], ["N", 0.3333, 0.5, 0.1199], ["N", 0.5, 0.8333, 0.1199], ["N", 0.5, 0.3333, 0.1199], ["N", 0.6667, 0.6667, 0.1199], ["N", 0.8333, 1.0, 0.1199], ["N", 0.6667, 0.1667, 0.1199], ["N", 0.8333, 0.5, 0.1199], ["N", 0.0, 0.8333, 0.1199], ["N", 1.0, 0.3333, 0.1199], ["Ga", 0.1667, 0.6667, 0.1602], ["Ga", 0.3333, 1.0, 0.1602], ["Ga", 0.1667, 0.1667, 0.1602], ["Ga", 0.3333, 0.5, 0.1602], ["Ga", 0.5, 0.8333, 0.1602], ["Ga", 0.5, 0.3333, 0.1602], ["Ga", 0.6667, 0.6667, 0.1602], ["Ga", 0.8333, 1.0, 0.1602], ["Ga", 0.6667, 0.1667, 0.1602], ["Ga", 0.8333, 0.5, 0.1602], ["Ga", 0.0, 0.8333, 0.1602], ["Ga", 1.0, 0.3333, 0.1602], ["N", 0.0, 0.5, 0.1733], ["N", 0.1667, 0.8333, 0.1733], ["N", 0.0, 0.0, 0.1733], ["N", 0.1667, 0.3333, 0.1733], ["N", 0.3333, 0.6667, 0.1733], ["N", 0.3333, 0.1667, 0.1733], ["N", 0.5, 0.5, 0.1733], ["N", 0.6667, 0.8333, 0.1733], ["N", 0.5, 0.0, 0.1733], ["N", 0.6667, 0.3333, 0.1733], ["N", 0.8333, 0.6667, 0.1733], ["N", 0.8333, 0.1667, 0.1733], ["Ga", 0.0, 0.5, 0.2136], ["Ga", 0.1667, 0.8333, 0.2136], ["Ga", 0.0, 0.0, 0.2136], ["Ga", 0.1667, 0.3333, 0.2136], ["Ga", 0.3333, 0.6667, 0.2136], ["Ga", 0.3333, 0.1667, 0.2136], ["Ga", 0.5, 0.5, 0.2136], ["Ga", 0.6667, 0.8333, 0.2136], ["Ga", 0.5, 0.0, 0.2136], ["Ga", 0.6667, 0.3333, 0.2136], ["Ga", 0.8333, 0.6667, 0.2136], ["Ga", 0.8333, 0.1667, 0.2136], ["N", 0.1667, 0.6667, 0.2267], ["N", 0.3333, 1.0, 0.2267], ["N", 0.1667, 0.1667, 0.2267], ["N", 0.3333, 0.5, 0.2267], ["N", 0.5, 0.8333, 0.2267], ["N", 0.5, 0.3333, 0.2267], ["N", 0.6667, 0.6667, 0.2267], ["N", 0.8333, 1.0, 0.2267], ["N", 0.6667, 0.1667, 0.2267], ["N", 0.8333, 0.5, 0.2267], ["N", 0.0, 0.8333, 0.2267], ["N", 1.0, 0.3333, 0.2267], ["H", 0.3333, 1.0, 0.2477], ["H", 0.1667, 0.1667, 0.2477], ["H", 0.3333, 0.5, 0.2477], ["H", 0.5, 0.8333, 0.2477], ["H", 0.6667, 0.6667, 0.2477], ["H", 0.6667, 0.1667, 0.2477], ["H", 0.8333, 0.5, 0.2477], ["H", 0.0, 0.8333, 0.2477], ["H", 1.0, 0.3333, 0.2477], ["O", 0.1479, 0.3195, 0.9631], ["Be", 0.6463, 0.656, 0.8859], ["O", 0.0777, 0.4722, 0.8722], ["O", 0.3663, 0.8587, 0.6604], ["N", 0.4767, 0.4724, 0.6163], ["O", 0.6581, 0.191, 0.9175], ["O", 0.7746, 0.6035, 0.7558], ["O", 0.5613, 0.9685, 0.8811], ["O", 0.103, 0.1861, 0.9091], ["O", 0.9881, 0.6886, 0.8514], ["O", 0.0903, 0.0245, 0.7104], ["N", 0.5392, 0.502, 0.8761], ["Nb", 0.7256, 0.0936, 0.8954], ["Nb", 0.271, 0.0911, 0.8421], ["Nb", 0.7896, 0.8434, 0.9391], ["N", 0.9554, 0.0181, 0.9607], ["O", 0.3644, 0.9887, 0.9103], ["O", 0.9324, 0.3025, 0.9158], ["Be", 0.8484, 0.7363, 0.7377], ["Be", 0.6308, 0.5913, 0.7644], ["O", 0.501, 0.5086, 0.9642], ["Nb", 0.2093, 0.7243, 0.6356], ["O", 0.9834, 0.5446, 0.7643], ["Nb", 0.4262, 0.5281, 0.6968], ["O", 0.7902, 0.7528, 0.8716], ["O", 0.3408, 0.1883, 0.8092], ["Nb", 0.8104, 0.1947, 0.6639], ["Nb", 0.1325, 0.6453, 0.8579], ["Be", 0.8151, 0.8112, 0.6237], ["N", 0.0386, 0.6963, 0.6597], ["Nb", 0.4835, 0.2962, 0.6343], ["O", 0.2574, 0.3231, 0.7123], ["Be", 0.4926, 0.9989, 0.6446], ["O", 0.4626, 0.2807, 0.9155], ["O", 0.5273, 0.4341, 0.7721], ["O", 0.2042, 0.851, 0.7718], ["O", 0.3968, 0.6221, 0.7239], ["O", 0.3264, 0.1319, 0.9619], ["O", 0.7067, 0.3274, 0.7461], ["Nb", 0.0648, 0.8383, 0.688], ["O", 0.8518, 0.8767, 0.743], ["N", 0.2172, 0.8471, 0.6123], ["O", 0.6917, 0.2415, 0.691], ["O", 0.3459, 0.4913, 0.9162], ["Be", 0.6736, 0.9839, 0.6242], ["O", 0.1292, 0.7966, 0.9614], ["O", 0.5355, 0.4542, 0.7182], ["O", 0.8337, 0.6796, 0.6146], ["O", 0.6945, 0.8482, 0.6154], ["O", 0.3047, 0.626, 0.6158], ["Be", 0.7307, 0.688, 0.6709], ["Be", 0.0064, 0.9948, 0.7379], ["O", 0.9667, 0.5158, 0.9619], ["Be", 0.1289, 0.1334, 0.8833], ["O", 0.5022, 0.021, 0.9622], ["O", 0.0204, 0.56, 0.6138], ["Be", 0.4373, 0.6664, 0.7538], ["Nb", 0.8731, 0.5501, 0.6409], ["O", 0.8401, 0.7017, 0.9613], ["O", 0.0987, 0.0531, 0.7649], ["O", 0.4871, 0.1426, 0.6555], ["Nb", 0.2664, 0.1912, 0.6925], ["Nb", 0.3183, 0.4588, 0.6336], ["O", 0.0649, 0.7124, 0.9014], ["Be", 0.5297, 0.161, 0.6868], ["O", 0.667, 0.3697, 0.6162], ["Nb", 0.985, 0.684, 0.938], ["N", 0.3636, 0.3304, 0.6619], ["Be", 0.3699, 0.8959, 0.6912], ["Be", 0.7089, 0.8617, 0.7516], ["O", 0.8131, 0.1361, 0.6186], ["Nb", 0.0064, 0.187, 0.9415], ["Nb", 0.4685, 0.6215, 0.9416], ["O", 0.0866, 0.9896, 0.8695], ["O", 0.9748, 0.1718, 0.6633], ["Nb", 0.6826, 0.1217, 0.7246], ["O", 0.6495, 0.0235, 0.6571], ["O", 0.1589, 0.0304, 0.6625], ["O", 0.39, 0.0479, 0.8575], ["O", 0.2603, 0.2351, 0.8656], ["O", 0.3544, 0.1727, 0.6112], ["O", 0.3092, 0.6566, 0.7699], ["O", 0.594, 0.6634, 0.683], ["Nb", 0.2346, 0.0369, 0.7816], ["O", 0.8676, 0.378, 0.6526], ["O", 0.2971, 0.7827, 0.87], ["Nb", 0.395, 0.3735, 0.894], ["O", 0.8084, 0.01, 0.9175], ["O", 0.3599, 0.6755, 0.962], ["O", 0.155, 0.9442, 0.8179], ["O", 0.3064, 0.5375, 0.6687], ["O", 0.5064, 0.0092, 0.7068], ["O", 0.8318, 0.5025, 0.9203], ["Nb", 0.967, 0.7987, 0.8788], ["Nb", 0.4494, 0.1184, 0.937], ["N", 0.6339, 0.7207, 0.9161], ["O", 0.5929, 0.71, 0.7615], ["O", 0.8499, 0.2046, 0.8687], ["O", 0.164, 0.3208, 0.615], ["O", 0.6765, 0.9863, 0.7484], ["O", 0.2265, 0.8622, 0.703], ["O", 0.3954, 0.145, 0.7587], ["O", 0.8567, 0.2182, 0.9633], ["O", 0.7429, 0.5568, 0.6638], ["O", 0.9318, 0.7321, 0.713], ["Be", 0.9662, 0.3338, 0.8843], ["O", 0.6516, 0.806, 0.966], ["Nb", 0.8115, 0.3513, 0.9402], ["Nb", 0.1568, 0.6669, 0.7802], ["Nb", 0.9931, 0.0224, 0.6487], ["O", 0.8293, 0.1383, 0.7053], ["O", 0.5298, 0.9797, 0.6142], ["O", 0.971, 0.9668, 0.6119], ["Nb", 0.5286, 0.3266, 0.744], ["Be", 0.4018, 0.9427, 0.8807], ["O", 0.1534, 0.6339, 0.8184], ["Be", 0.8299, 0.4956, 0.7551], ["N", 0.862, 0.8468, 0.6606], ["O", 0.9372, 0.8214, 0.9184], ["O", 0.6583, 0.3152, 0.963], ["O", 0.4266, 0.1942, 0.7059]]}, "structure_after_r2scan": {"lattice_angstrom": [[9.567, 5.524, 0.0], [-9.567, 5.524, 0.0], [0.0, 0.0, 48.647]], "sites_fractional": [["Ga", 0.0056, 0.507, 0.577], ["Ga", 0.1726, 0.836, 0.5753], ["Ga", 0.9984, 0.9976, 0.5744], ["Ga", 0.1658, 0.3304, 0.5762], ["Ga", 0.3324, 0.6624, 0.577], ["Ga", 0.3365, 0.1658, 0.5729], ["Ga", 0.5011, 0.498, 0.5775], ["Ga", 0.668, 0.8329, 0.5775], ["Ga", 0.5007, 0.9971, 0.5781], ["Ga", 0.6692, 0.3359, 0.5771], ["Ga", 0.8359, 0.6666, 0.5766], ["Ga", 0.8335, 0.1669, 0.5805], ["N", 0.1711, 0.6674, 0.5625], ["N", 0.3398, 0.0012, 0.5622], ["N", 0.1666, 0.1647, 0.5632], ["N", 0.3335, 0.497, 0.5635], ["N", 0.4997, 0.829, 0.5642], ["N", 0.504, 0.3354, 0.5626], ["N", 0.6674, 0.6658, 0.5641], ["N", 0.8334, 0.0029, 0.5635], ["N", 0.6687, 0.1681, 0.565], ["N", 0.8357, 0.5006, 0.5637], ["N", 0.0031, 0.8326, 0.563], ["N", 0.9989, 0.3339, 0.5655], ["Ga", 0.1675, 0.6664, 0.5231], ["Ga", 0.3349, 0.9996, 0.5227], ["Ga", 0.1663, 0.1666, 0.5229], ["Ga", 0.3338, 0.5002, 0.5236], ["Ga", 0.4998, 0.8326, 0.524], ["Ga", 0.5017, 0.3348, 0.523], ["Ga", 0.6665, 0.6667, 0.5238], ["Ga", 0.8324, 0.0009, 0.5237], ["Ga", 0.6671, 0.1668, 0.5245], ["Ga", 0.8336, 0.5, 0.5236], ["Ga", 0.0004, 0.8327, 0.5231], ["Ga", 0.9987, 0.3328, 0.5244], ["N", 0.0, 0.5, 0.5102], ["N", 0.1667, 0.8333, 0.5102], ["N", 0.0, 0.0, 0.5102], ["N", 0.1667, 0.3333, 0.5102], ["N", 0.3333, 0.6667, 0.5102], ["N", 0.3333, 0.1667, 0.5102], ["N", 0.5, 0.5, 0.5102], ["N", 0.6667, 0.8333, 0.5102], ["N", 0.5, 0.0, 0.5102], ["N", 0.6667, 0.3333, 0.5102], ["N", 0.8333, 0.6667, 0.5102], ["N", 0.8333, 0.1667, 0.5102], ["Ga", 0.0, 0.5, 0.47], ["Ga", 0.1667, 0.8333, 0.47], ["Ga", 0.0, 0.0, 0.47], ["Ga", 0.1667, 0.3333, 0.47], ["Ga", 0.3333, 0.6667, 0.47], ["Ga", 0.3333, 0.1667, 0.47], ["Ga", 0.5, 0.5, 0.47], ["Ga", 0.6667, 0.8333, 0.47], ["Ga", 0.5, 0.0, 0.47], ["Ga", 0.6667, 0.3333, 0.47], ["Ga", 0.8333, 0.6667, 0.47], ["Ga", 0.8333, 0.1667, 0.47], ["N", 0.1667, 0.6667, 0.4568], ["N", 0.3333, 1.0, 0.4568], ["N", 0.1667, 0.1667, 0.4568], ["N", 0.3333, 0.5, 0.4568], ["N", 0.5, 0.8333, 0.4568], ["N", 0.5, 0.3333, 0.4568], ["N", 0.6667, 0.6667, 0.4568], ["N", 0.8333, 1.0, 0.4568], ["N", 0.6667, 0.1667, 0.4568], ["N", 0.8333, 0.5, 0.4568], ["N", 0.0, 0.8333, 0.4568], ["N", 1.0, 0.3333, 0.4568], ["Ga", 0.1667, 0.6667, 0.4166], ["Ga", 0.3333, 1.0, 0.4166], ["Ga", 0.1667, 0.1667, 0.4166], ["Ga", 0.3333, 0.5, 0.4166], ["Ga", 0.5, 0.8333, 0.4166], ["Ga", 0.5, 0.3333, 0.4166], ["Ga", 0.6667, 0.6667, 0.4166], ["Ga", 0.8333, 1.0, 0.4166], ["Ga", 0.6667, 0.1667, 0.4166], ["Ga", 0.8333, 0.5, 0.4166], ["Ga", 0.0, 0.8333, 0.4166], ["Ga", 1.0, 0.3333, 0.4166], ["N", 0.0, 0.5, 0.4034], ["N", 0.1667, 0.8333, 0.4034], ["N", 0.0, 0.0, 0.4034], ["N", 0.1667, 0.3333, 0.4034], ["N", 0.3333, 0.6667, 0.4034], ["N", 0.3333, 0.1667, 0.4034], ["N", 0.5, 0.5, 0.4034], ["N", 0.6667, 0.8333, 0.4034], ["N", 0.5, 0.0, 0.4034], ["N", 0.6667, 0.3333, 0.4034], ["N", 0.8333, 0.6667, 0.4034], ["N", 0.8333, 0.1667, 0.4034], ["Ga", 0.0, 0.5, 0.3632], ["Ga", 0.1667, 0.8333, 0.3632], ["Ga", 0.0, 0.0, 0.3632], ["Ga", 0.1667, 0.3333, 0.3632], ["Ga", 0.3333, 0.6667, 0.3632], ["Ga", 0.3333, 0.1667, 0.3632], ["Ga", 0.5, 0.5, 0.3632], ["Ga", 0.6667, 0.8333, 0.3632], ["Ga", 0.5, 0.0, 0.3632], ["Ga", 0.6667, 0.3333, 0.3632], ["Ga", 0.8333, 0.6667, 0.3632], ["Ga", 0.8333, 0.1667, 0.3632], ["N", 0.1667, 0.6667, 0.35], ["N", 0.3333, 1.0, 0.35], ["N", 0.1667, 0.1667, 0.35], ["N", 0.3333, 0.5, 0.35], ["N", 0.5, 0.8333, 0.35], ["N", 0.5, 0.3333, 0.35], ["N", 0.6667, 0.6667, 0.35], ["N", 0.8333, 1.0, 0.35], ["N", 0.6667, 0.1667, 0.35], ["N", 0.8333, 0.5, 0.35], ["N", 0.0, 0.8333, 0.35], ["N", 1.0, 0.3333, 0.35], ["H", 0.3333, 1.0, 0.3291], ["H", 0.1667, 0.1667, 0.3291], ["H", 0.3333, 0.5, 0.3291], ["H", 0.5, 0.8333, 0.3291], ["H", 0.6667, 0.6667, 0.3291], ["H", 0.6667, 0.1667, 0.3291], ["H", 0.8333, 0.5, 0.3291], ["H", 0.0, 0.8333, 0.3291], ["H", 1.0, 0.3333, 0.3291], ["Ga", 0.9979, 0.5018, 0.0], ["Ga", 0.1641, 0.8322, 0.9989], ["Ga", 0.9962, 0.0027, 0.9982], ["Ga", 0.1658, 0.3338, 0.0008], ["Ga", 0.3344, 0.6683, 0.9996], ["Ga", 0.3293, 0.1615, 0.9988], ["Ga", 0.499, 0.4985, 0.0019], ["Ga", 0.6639, 0.8332, 0.0032], ["Ga", 0.4995, 0.0013, 0.9994], ["Ga", 0.6625, 0.3312, 0.001], ["Ga", 0.8314, 0.6699, 0.9998], ["Ga", 0.8324, 0.1705, 0.0007], ["N", 0.1663, 0.6666, 0.0123], ["N", 0.3297, 0.9958, 0.0129], ["N", 0.1654, 0.1656, 0.0126], ["N", 0.332, 0.5006, 0.0134], ["N", 0.4974, 0.8349, 0.0136], ["N", 0.4953, 0.3293, 0.0131], ["N", 0.6662, 0.6657, 0.0143], ["N", 0.8309, 0.0029, 0.0136], ["N", 0.6655, 0.167, 0.0138], ["N", 0.8301, 0.5018, 0.0128], ["N", 0.9994, 0.8368, 0.0123], ["N", 0.0005, 0.3376, 0.0136], ["Ga", 0.1669, 0.6669, 0.0529], ["Ga", 0.3327, 0.9992, 0.0529], ["Ga", 0.1666, 0.166, 0.0528], ["Ga", 0.3328, 0.5002, 0.0534], ["Ga", 0.4991, 0.8339, 0.0535], ["Ga", 0.4989, 0.3321, 0.0533], ["Ga", 0.6672, 0.6663, 0.054], ["Ga", 0.8339, 0.0011, 0.0535], ["Ga", 0.6664, 0.1662, 0.0535], ["Ga", 0.8329, 0.5005, 0.0532], ["Ga", 0.0003, 0.8344, 0.0527], ["Ga", 0.0002, 0.3342, 0.0535], ["N", 0.0, 0.5, 0.0665], ["N", 0.1667, 0.8333, 0.0665], ["N", 0.0, 0.0, 0.0665], ["N", 0.1667, 0.3333, 0.0665], ["N", 0.3333, 0.6667, 0.0665], ["N", 0.3333, 0.1667, 0.0665], ["N", 0.5, 0.5, 0.0665], ["N", 0.6667, 0.8333, 0.0665], ["N", 0.5, 0.0, 0.0665], ["N", 0.6667, 0.3333, 0.0665], ["N", 0.8333, 0.6667, 0.0665], ["N", 0.8333, 0.1667, 0.0665], ["Ga", 0.0, 0.5, 0.1068], ["Ga", 0.1667, 0.8333, 0.1068], ["Ga", 0.0, 0.0, 0.1068], ["Ga", 0.1667, 0.3333, 0.1068], ["Ga", 0.3333, 0.6667, 0.1068], ["Ga", 0.3333, 0.1667, 0.1068], ["Ga", 0.5, 0.5, 0.1068], ["Ga", 0.6667, 0.8333, 0.1068], ["Ga", 0.5, 0.0, 0.1068], ["Ga", 0.6667, 0.3333, 0.1068], ["Ga", 0.8333, 0.6667, 0.1068], ["Ga", 0.8333, 0.1667, 0.1068], ["N", 0.1667, 0.6667, 0.1199], ["N", 0.3333, 1.0, 0.1199], ["N", 0.1667, 0.1667, 0.1199], ["N", 0.3333, 0.5, 0.1199], ["N", 0.5, 0.8333, 0.1199], ["N", 0.5, 0.3333, 0.1199], ["N", 0.6667, 0.6667, 0.1199], ["N", 0.8333, 1.0, 0.1199], ["N", 0.6667, 0.1667, 0.1199], ["N", 0.8333, 0.5, 0.1199], ["N", 0.0, 0.8333, 0.1199], ["N", 1.0, 0.3333, 0.1199], ["Ga", 0.1667, 0.6667, 0.1602], ["Ga", 0.3333, 1.0, 0.1602], ["Ga", 0.1667, 0.1667, 0.1602], ["Ga", 0.3333, 0.5, 0.1602], ["Ga", 0.5, 0.8333, 0.1602], ["Ga", 0.5, 0.3333, 0.1602], ["Ga", 0.6667, 0.6667, 0.1602], ["Ga", 0.8333, 1.0, 0.1602], ["Ga", 0.6667, 0.1667, 0.1602], ["Ga", 0.8333, 0.5, 0.1602], ["Ga", 0.0, 0.8333, 0.1602], ["Ga", 1.0, 0.3333, 0.1602], ["N", 0.0, 0.5, 0.1733], ["N", 0.1667, 0.8333, 0.1733], ["N", 0.0, 0.0, 0.1733], ["N", 0.1667, 0.3333, 0.1733], ["N", 0.3333, 0.6667, 0.1733], ["N", 0.3333, 0.1667, 0.1733], ["N", 0.5, 0.5, 0.1733], ["N", 0.6667, 0.8333, 0.1733], ["N", 0.5, 0.0, 0.1733], ["N", 0.6667, 0.3333, 0.1733], ["N", 0.8333, 0.6667, 0.1733], ["N", 0.8333, 0.1667, 0.1733], ["Ga", 0.0, 0.5, 0.2136], ["Ga", 0.1667, 0.8333, 0.2136], ["Ga", 0.0, 0.0, 0.2136], ["Ga", 0.1667, 0.3333, 0.2136], ["Ga", 0.3333, 0.6667, 0.2136], ["Ga", 0.3333, 0.1667, 0.2136], ["Ga", 0.5, 0.5, 0.2136], ["Ga", 0.6667, 0.8333, 0.2136], ["Ga", 0.5, 0.0, 0.2136], ["Ga", 0.6667, 0.3333, 0.2136], ["Ga", 0.8333, 0.6667, 0.2136], ["Ga", 0.8333, 0.1667, 0.2136], ["N", 0.1667, 0.6667, 0.2267], ["N", 0.3333, 1.0, 0.2267], ["N", 0.1667, 0.1667, 0.2267], ["N", 0.3333, 0.5, 0.2267], ["N", 0.5, 0.8333, 0.2267], ["N", 0.5, 0.3333, 0.2267], ["N", 0.6667, 0.6667, 0.2267], ["N", 0.8333, 1.0, 0.2267], ["N", 0.6667, 0.1667, 0.2267], ["N", 0.8333, 0.5, 0.2267], ["N", 0.0, 0.8333, 0.2267], ["N", 1.0, 0.3333, 0.2267], ["H", 0.3333, 1.0, 0.2477], ["H", 0.1667, 0.1667, 0.2477], ["H", 0.3333, 0.5, 0.2477], ["H", 0.5, 0.8333, 0.2477], ["H", 0.6667, 0.6667, 0.2477], ["H", 0.6667, 0.1667, 0.2477], ["H", 0.8333, 0.5, 0.2477], ["H", 0.0, 0.8333, 0.2477], ["H", 1.0, 0.3333, 0.2477], ["O", 0.1473, 0.3171, 0.963], ["Be", 0.6492, 0.6595, 0.8855], ["O", 0.0796, 0.4696, 0.8731], ["O", 0.37, 0.8595, 0.6607], ["N", 0.478, 0.4717, 0.6165], ["O", 0.6603, 0.1877, 0.9176], ["O", 0.7793, 0.603, 0.7561], ["O", 0.5664, 0.9689, 0.8803], ["O", 0.104, 0.185, 0.9089], ["O", 0.9927, 0.695, 0.8509], ["O", 0.0941, 0.0255, 0.7106], ["N", 0.5453, 0.5035, 0.8763], ["Nb", 0.7297, 0.092, 0.8952], ["Nb", 0.2748, 0.0913, 0.842], ["Nb", 0.791, 0.8406, 0.9389], ["N", 0.9581, 0.0149, 0.9604], ["O", 0.3706, 0.9886, 0.9103], ["O", 0.9322, 0.2976, 0.9157], ["Be", 0.8537, 0.7364, 0.7382], ["Be", 0.6375, 0.5937, 0.7655], ["O", 0.5038, 0.5061, 0.9641], ["Nb", 0.2155, 0.7247, 0.6357], ["O", 0.9907, 0.5489, 0.7664], ["Nb", 0.4266, 0.5339, 0.698], ["O", 0.7902, 0.7573, 0.8705], ["O", 0.3532, 0.1862, 0.8091], ["Nb", 0.8147, 0.196, 0.6634], ["Nb", 0.1331, 0.6461, 0.8611], ["Be", 0.817, 0.8129, 0.6237], ["N", 0.0441, 0.6967, 0.66], ["Nb", 0.4862, 0.2943, 0.6339], ["O", 0.2606, 0.3269, 0.7119], ["Be", 0.4951, 0.9994, 0.6449], ["O", 0.4706, 0.2809, 0.9158], ["O", 0.5322, 0.4353, 0.7726], ["O", 0.2203, 0.8532, 0.7742], ["O", 0.4035, 0.6334, 0.7248], ["O", 0.3286, 0.1307, 0.9617], ["O", 0.7145, 0.3301, 0.7459], ["Nb", 0.0732, 0.8389, 0.6887], ["O", 0.857, 0.8768, 0.7433], ["N", 0.219, 0.8438, 0.6123], ["O", 0.6951, 0.2419, 0.6908], ["O", 0.3516, 0.4898, 0.9162], ["Be", 0.6755, 0.9854, 0.6244], ["O", 0.1289, 0.7931, 0.961], ["O", 0.5362, 0.458, 0.7185], ["O", 0.8361, 0.6814, 0.6147], ["O", 0.6974, 0.8507, 0.6153], ["O", 0.3037, 0.6226, 0.6158], ["Be", 0.731, 0.688, 0.6706], ["Be", 0.0112, 0.9942, 0.7382], ["O", 0.9677, 0.5114, 0.9618], ["Be", 0.135, 0.1342, 0.8833], ["O", 0.5046, 0.0188, 0.9622], ["O", 0.0178, 0.559, 0.6135], ["Be", 0.4426, 0.668, 0.7553], ["Nb", 0.878, 0.5533, 0.6412], ["O", 0.8411, 0.6962, 0.961], ["O", 0.1069, 0.0522, 0.7646], ["O", 0.49, 0.143, 0.6557], ["Nb", 0.2701, 0.1925, 0.693], ["Nb", 0.3184, 0.4515, 0.6345], ["O", 0.0651, 0.7104, 0.9001], ["Be", 0.5318, 0.1573, 0.6872], ["O", 0.667, 0.367, 0.6156], ["Nb", 0.9849, 0.6796, 0.9378], ["N", 0.3573, 0.3224, 0.6609], ["Be", 0.3766, 0.8956, 0.6919], ["Be", 0.7136, 0.8627, 0.7513], ["O", 0.8125, 0.139, 0.6184], ["Nb", 0.0077, 0.1844, 0.9414], ["Nb", 0.4711, 0.6203, 0.942], ["O", 0.0887, 0.9914, 0.8692], ["O", 0.9786, 0.1718, 0.6627], ["Nb", 0.6913, 0.1288, 0.7243], ["O", 0.6527, 0.0241, 0.6572], ["O", 0.1626, 0.0248, 0.6633], ["O", 0.3851, 0.0361, 0.8571], ["O", 0.2678, 0.2357, 0.866], ["O", 0.3597, 0.1699, 0.6107], ["O", 0.3129, 0.6485, 0.7722], ["O", 0.5927, 0.662, 0.6823], ["Nb", 0.2429, 0.0367, 0.7816], ["O", 0.8717, 0.3798, 0.6528], ["O", 0.3028, 0.7768, 0.872], ["Nb", 0.4026, 0.3739, 0.8942], ["O", 0.811, 0.0083, 0.9176], ["O", 0.3599, 0.6723, 0.9619], ["O", 0.1524, 0.9502, 0.8176], ["O", 0.3072, 0.5362, 0.6692], ["O", 0.5115, 0.0137, 0.7064], ["O", 0.8365, 0.499, 0.9199], ["Nb", 0.9662, 0.8003, 0.8779], ["Nb", 0.4537, 0.1178, 0.9371], ["N", 0.6354, 0.7204, 0.9159], ["O", 0.599, 0.7116, 0.762], ["O", 0.855, 0.2003, 0.8683], ["O", 0.1658, 0.3203, 0.6146], ["O", 0.6831, 0.9881, 0.7467], ["O", 0.2326, 0.8605, 0.7039], ["O", 0.4013, 0.1504, 0.7579], ["O", 0.8566, 0.2143, 0.9632], ["O", 0.744, 0.5574, 0.6634], ["O", 0.9377, 0.7336, 0.7135], ["Be", 0.9696, 0.3288, 0.8843], ["O", 0.6524, 0.8026, 0.9657], ["Nb", 0.8122, 0.3465, 0.9402], ["Nb", 0.1645, 0.6655, 0.7828], ["Nb", 0.998, 0.0208, 0.6493], ["O", 0.8383, 0.1456, 0.7047], ["O", 0.5308, 0.9792, 0.6143], ["O", 0.974, 0.9679, 0.6123], ["Nb", 0.5361, 0.332, 0.7441], ["Be", 0.4055, 0.9392, 0.881], ["O", 0.1577, 0.6377, 0.8208], ["Be", 0.8377, 0.4972, 0.7562], ["N", 0.8621, 0.8471, 0.6605], ["O", 0.9338, 0.8129, 0.9178], ["O", 0.6592, 0.313, 0.9629], ["O", 0.4322, 0.1986, 0.7058]]}, "definitions": "The barrier for holes is the channel's valence edge less the insulator's, and that for electrons is the insulator's conduction edge less the channel's. By our own rule, the glass's valence edge passes over one filled level for every 20 anions, which in oxides usually puts it 0.2 to 0.7 eV under the highest, and with nitrogen can put it further. Its conduction edge passes over up to as many empty levels that are spread over fewer than ten atoms.", "run_times": ["r²SCAN and HSE06 on the channel's crystal (4 atoms): 11 s on 16 vCPUs (Intel Xeon).", "melt, quench and vibrations of the glass with PET-MAD, 6 runs (112 atoms): 2,159 to 2,585 s each on 4 vCPUs (AMD EPYC).", "r²SCAN relaxation of the glass in the DFT code, 6 runs (112 atoms): 239 to 349 s each on 16 vCPUs (Intel Xeon).", "levels of the glass in the DFT code, once with HSE06 and twice with dielectric-dependent PBE0, 6 runs (112 atoms): 391 to 538 s each on 16 vCPUs (Intel Xeon).", "melt and quench of the insulator on the channel with PET-MAD, 10 runs (289 atoms): 562 to 2,590 s each on 16 vCPUs (AMD EPYC, Intel Xeon).", "r²SCAN relaxation of the stack in the DFT code, 10 runs (379 atoms): 465 to 917 s each on 16 vCPUs (Intel Xeon)."]}